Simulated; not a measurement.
{"formula": "Ba2PtZn3Ge4", "space_group": "P-4m2", "property": "Bader charges", "method": {"name": "r²SCAN, with Bader's analysis of the density", "program": "our DFT code", "known_error": "In our tests on over 100 crystals, our DFT code's and VASP's mean charges of an element differed by 0.01 e in the median, and by about 0.3 e at most, in perchlorates, where our DFT code's match a calculation with all the electrons."}, "notes": ["Sites are numbered by element in the order of the structure's list, and are given only where an element's atoms differ by 0.05 e or more.", "A Bader charge is not an oxidation state: in a salt it's usually smaller, and in an alloy it also counts how the atoms share the space.", "Our own script averages the atoms' charges, and gives any maximum of the density on a bond between two like atoms of a non-metal or metalloid to those atoms.", "Electrons between the atoms, as in an electride, count as an atom's unless the density has a maximum there.", "The values leave out spin–orbit coupling."], "structure": {"cell": {"a": 4.507, "c": 10.579}, "sites": [["Ba", "2g", 0, 0.5, 0.2485], ["Pt", "1a", 0, 0, 0], ["Zn", "1b", 0.5, 0.5, 0], ["Zn", "2g", 0, 0.5, 0.6285], ["Ge", "1c", 0.5, 0.5, 0.5], ["Ge", "1d", 0, 0, 0.5], ["Ge", "2g", 0, 0.5, 0.8802]], "relaxed_in": "r²SCAN", "starting_structure": "a calculated one from the Alexandria database"}, "values": {"mean_charges_e": {"Ba": 1.24, "Pt": -0.97, "Zn": 0.08, "Ge": -0.44}, "charges_of_unlike_sites_e": {"Zn1": 0.21, "Zn2": 0.01, "Ge1": -0.54, "Ge2": -0.52, "Ge3": -0.35}, "mean_basin_volumes_Å3": {"Ba": 25.1, "Pt": 24.6, "Zn": 16.8, "Ge": 22.4}}, "ground_state": {"method": "r²SCAN", "program": "our DFT code", "energy_above_hull_meV_per_atom": 73, "magnetic_order": "none"}, "run_times": {"this_property": ["Our DFT code, r²SCAN single point with Bader charges (10 atoms, 384 k-points): 47 s on 4 vCPUs (AMD EPYC)."]}}